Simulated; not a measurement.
{"formula": "Ba2Zn5Ga3", "space_group": "P-4m2", "property": "plasma frequency and Fermi velocity", "method": {"name": "r²SCAN", "program": "The DFT code and BoltzTraP2 26.3.1", "known_error": "In our tests on 28 metals, its plasma frequencies missed the measured ones by 13% in the median and were mostly too high, most of all in the magnets Fe and FeSn, at 1.7 and 2.6 times the measured."}, "notes": ["BoltzTraP2 interpolated the bands from 234 irreducible k-points. The sums over the Fermi surface are at 300 K, without spin–orbit coupling. The plasma frequency is Drude's, unscreened. All electrons are taken to have one mean free path λ, which isn't calculated. Correlations that make electrons heavier are left out."], "structure": {"cell": {"a": 4.501, "c": 10.814}, "sites": [["Ba", "2g", 0, 0.5, 0.2484], ["Zn", "1a", 0, 0, 0], ["Zn", "1b", 0.5, 0.5, 0], ["Zn", "1c", 0.5, 0.5, 0.5], ["Zn", "2g", 0, 0.5, 0.8806], ["Ga", "1d", 0, 0, 0.5], ["Ga", "2g", 0, 0.5, 0.6324]], "relaxed_in": "r²SCAN", "starting_structure": "a calculated one from the Alexandria database"}, "values": {"plasma_frequency_eV": 4.35, "rms_fermi_velocity_1e5_m_per_s": 5.41, "resistivity_times_mean_free_path_1e-16_ohm_m2": 15.6, "lowest_plasma_frequency_eV": 3.55, "highest_plasma_frequency_eV": 4.7, "resistivity_times_mean_free_path_along_best_axis_1e-16_ohm_m2": 12.9, "resistivity_times_mean_free_path_along_worst_axis_1e-16_ohm_m2": 26.8}, "ground_state": {"method": "r²SCAN", "program": "dft", "energy_above_hull_meV_per_atom": 59, "magnetic_order": "none"}, "notes_on_the_results": {"notes": ["The plasma frequency is 4.70 eV in the ab plane and 3.55 along c, with a root mean square of 4.35. On their own k-mesh, these sums have 0.54 states per eV and atom at the Fermi level.", "The resistivity times λ is 12.9 × 10⁻¹⁶ Ω m² in the ab plane and 26.8 along c, with a harmonic mean of 15.6."]}, "run_times": {"this_property": ["r²SCAN single point with band energies (10 atoms, 196 k-points, bands at 42 k-points): 23 s on 4 vCPUs (AMD EPYC).", "r²SCAN single point with band energies, 4 runs (10 atoms, 196 k-points): from 13 s (bands at 234 k-points) to 30 s (bands at 320 k-points) on 16 vCPUs (AMD EPYC), summing to 88 s.", "BoltzTraP2, band interpolation and Boltzmann transport, 3 runs (10 atoms, 6 bands): from 6 s (42 irreducible k-points) to 7 s (234 irreducible k-points) on 4 vCPUs (AMD EPYC), summing to 19 s.", "Together these used 26 vCPU-minutes."]}}